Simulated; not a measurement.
{"formula": "W", "space_group": "Im-3m", "property": "dilute substitutional solute", "of": {"solute": "Zn"}, "method": {"name": "r²SCAN supercell, relaxed in a fixed cell and corrected for its strain", "program": "dft", "known_error": "In pure non-magnetic metals, plain r²SCAN missed 22 measured heats of solution by 0.13 eV on average and up to 0.5, 32 changes of volume by 0.6 Å³ and up to 3.8, with transition metals' the worst, and 18 bindings with a vacancy by 0.07 eV and up to 0.2, and all three heats at saturation were 0.3 to 0.7 eV too high."}, "notes": ["One atom of Zn took the place of one of W in a supercell of 54 atoms that repeats every 9.5 Å, and the atoms were relaxed in the fixed cell.", "No site between the atoms was calculated. Each relaxation kept its starting symmetry, so a lower form with less would have been missed. Zero-point motion and the entropy of vibrations are left out.", "The values leave out spin–orbit coupling."], "structure": {"cell": {"a": 3.169}, "sites": [["W", "2a", 0, 0, 0]], "relaxed_in": "r²SCAN", "starting_structure": "a measured one from the Crystallography Open Database"}, "values": {"replaces": "W", "heat_of_solution_from_its_element_eV": 1.16, "heat_of_solution_at_saturation_eV": 1.16, "change_of_volume_Å3_per_solute_atom": -1.7, "strongest_binding_with_a_neighbouring_vacancy_eV": 0.32}, "ground_state": {"method": "r²SCAN", "program": "dft", "energy_above_hull_meV_per_atom": 0, "magnetic_order": "none"}, "notes_on_the_results": {"notes": ["Its heat of solution is 1.16 eV, counted from hcp Zn (space group P6_3/mmc). None of the compounds of Zn that were calculated would form first, so the heat at saturation is the same. The higher that is, the less dissolves.", "Relaxing moves the nearest atoms: 14 W by under 0.01 Å on average. By the cell's stress and the host's bulk modulus, each atom of Zn would shrink the crystal by 1.7 Å³, or 11% of a mean atom's volume. No moment was put on the solute.", "Its binding energy with a vacancy of W at 2.74 Å is 0.32 eV, so they attract. There the Zn moves 0.21 Å towards the empty site. With other neighbours it is −0.29 eV for W at 3.17 Å. Each is counted from the solute and the vacancy in cells of their own, with every cell corrected for its strain."]}, "run_times": {"this_property": ["Choice of a supercell: 3 s on 16 vCPUs (Intel Xeon).", "r²SCAN single point, 3 runs (1 atom, 24×24×24 k-mesh): 5 s each on 4 vCPUs (AMD EPYC), summing to 15 s.", "r²SCAN single point, 8 runs: from 19 s (54 atoms, 3×3×3 k-mesh, spin-polarised) to 2.1 min (53 atoms, 256 k-points) on 16 vCPUs (AMD EPYC), summing to 7.9 min.", "r²SCAN relaxation in a fixed cell, 8 runs (3×3×3 k-mesh): from 15 s (54 atoms, 4 steps) to 45 s (53 atoms, 6 steps) on 16 vCPUs (AMD EPYC), summing to 3.7 min.", "Together these used 3.1 vCPU-hours.", "Its runs, timed or not, include those on the perfect crystal, but not any shared ones behind its elements' energies and its competing phases."]}}